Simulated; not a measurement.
{"formula": "Ba2NbO3N", "space_group": "Cmcm", "property": "dielectric response", "method": {"name": "r²SCAN perturbation theory, at 0 K", "program": "dft", "known_error": "In our tests against measurements, in r²SCAN, electronic permittivities over 5, in transition metals' compounds, were typically 16% too high (12 crystals)."}, "notes": ["In our tests on crystals that have gaps under 1.5 eV and no Pb or Bi, the electronic permittivity was up to 40% off.", "The indices and the reflectance, at normal incidence, hold well below the gap and above the vibrations, and the polarisability is by Clausius and Mossotti's relation. A single permittivity is a mean over directions, and the single index and the reflectance follow from the mean electronic permittivity. The principal indices are listed lowest first, and the birefringence is their spread.", "Tensors have x along a and y in the plane of a and b, and a Born tensor is that of the atom at its site's listed position, with a row for each direction of the field. An element's sites are numbered in the structure's order.", "The listed frequencies are harmonic, at Γ and transverse, with each degenerate set given once, and a negative one is imaginary. Stability away from Γ wasn't calculated."], "caution": "Some of these results are doubtful; see the notes after them.", "structure": {"cell": {"a": 13.376, "b": 5.87, "c": 5.829}, "sites": [["Ba", "8g", 0.1449, 0.2356, 0.25], ["Nb", "4c", 0, 0.7291, 0.25], ["O", "4a", 0, 0, 0], ["O", "8g", 0.151, 0.7602, 0.25], ["N", "4b", 0, 0.5, 0]], "relaxed_in": "r²SCAN", "starting_structure": "a calculated one from the Open Quantum Materials Database"}, "values": {"static_permittivity": null, "electronic_permittivity": 5.92, "ionic_permittivity": null, "refractive_index": 2.43, "principal_refractive_indices": [2.16, 2.371, 2.732], "birefringence": 0.572, "reflectance_below_the_gap": 0.174, "electronic_polarisability_Å3_per_formula_unit": 17.0, "static_permittivity_tensor": null, "electronic_permittivity_tensor": [[4.66, 0, 0], [0, 5.62, 0], [0, 0, 7.46]], "born_charges_e": [{"site": "Ba", "mean": 2.67, "tensor": [[2.93, 0.01, 0], [-0.12, 2.59, 0], [0, 0, 2.49]]}, {"site": "Nb", "mean": 7.93, "tensor": [[5.14, 0, 0], [0, 7.97, 0], [0, 0, 10.69]]}, {"site": "O1", "mean": -3.24, "tensor": [[-1.67, 0, 0], [0, -4.44, 1.77], [0, 0.81, -3.59]]}, {"site": "O2", "mean": -2.77, "tensor": [[-3.87, -0.14, 0], [-0.61, -2.25, 0], [0, 0, -2.2]]}, {"site": "N", "mean": -4.49, "tensor": [[-1.58, 0, 0], [0, -4.23, -2.04], [0, -4.1, -7.68]]}], "infrared_active_frequencies_cm-1": [-194, 103, 111, 128, 134, 145, 164, 181, 185, 224, 254, 374, 403, 418, 432, 451, 462, 502, 517, 893], "permittivity_that_each_adds": null, "other_optical_frequencies_cm-1": [94, 95, 97, 99, 107, 108, 137, 151, 214, 221, 224, 256, 265, 310, 354, 357, 405, 418, 561], "highest_polar_longitudinal_frequency_cm-1": 918}, "ground_state": {"method": "r²SCAN", "program": "dft", "energy_above_hull_meV_per_atom": 0, "magnetic_order": "none"}, "notes_on_the_results": {"notes": ["The least direct gap is only 0.98 eV in r²SCAN, whose gaps are usually too narrow, so the electronic permittivity and the figures that grow with it may be too large. In our tests r²SCAN's ε∞ was 7% above measurement in GaAs, but 29% in Cu₂O, whose band edge has d states.", "The static permittivity is too unsure to count as a result. A vibration at Γ is imaginary, at 194i cm⁻¹, so in r²SCAN the crystal would distort, unless zero-point motion or heat holds it. The ions' response holds only at a minimum. Moving the atoms along the vibration at 194i cm⁻¹ would lower the space group to Cmc2_1. From the electrons and the real vibrations alone, the static permittivity would be 17.3 along a, 130 along b and 18.5 along c, with a mean of 55.1. That leaves out a polar vibration that came out imaginary or at zero, so a real crystal's value may be far higher for a field along that vibration's dipole.", "The lowest optical vibration's kinetic energy is 42% Nb, 39% O and 19% N, and the highest one's 81% N and 18% O.", "By site, the lowest vibration's kinetic energy is 42% Nb, 26% O1, 19% N and 13% O2.", "The structure's symmetry forbids piezoelectricity.", "The remaining notes are on the crystal's structure and ground state.", "At its size, the gap in r²SCAN is typically 20 to 40% too narrow, by our tests, and can be under half the real one."]}, "run_times": {"this_property": ["r²SCAN DFPT Γ-point phonons, permittivity and Born charges with their ground state (14 atoms, 120 k-points, 675-point k-mesh for the density and further k-points of its own for the field's response): 2.6 min on 16 vCPUs (AMD EPYC)."]}}